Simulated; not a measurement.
{"formula": "NaReF8", "space_group": "P4/nmm", "property": "spin–orbit splittings at the band edges", "method": {"name": "r²SCAN with spin–orbit coupling", "program": "dft", "known_error": "In our tests on 11 semiconductors with no atom heavier than tellurium, r²SCAN's split-off energies were typically 5% under the measured ones (in Carrier and Wei, arXiv:cond-mat/0403409), while its gaps are usually too narrow, and its spin splittings have had only one test against measurement (Sakano et al., arXiv:1205.3005)."}, "notes": ["The bands, and so the gap, were made self-consistent with spin–orbit coupling, with no atom moved.", "The crystal has an inversion, which with time reversal keeps every level twofold, so no band's spins are split.", "The remaining notes are on the crystal's structure and ground state.", "The gap of a halide in r²SCAN is typically 25 to 35% too narrow, by our tests."], "values": {"r²SCAN_gap_without_the_coupling_eV": 2.14, "r²SCAN_gap_with_the_coupling_eV": 2.13, "valence_top_at": "Z", "conduction_bottom_at": "Γ", "valence_spin_splitting_meV": 0, "valence_spin_splitting_coefficient_α_eV_Å": 0, "conduction_spin_splitting_meV": 0, "conduction_spin_splitting_coefficient_α_eV_Å": 0}, "structure": {"origin_choice": 2, "cell": {"a": 7.096, "c": 4.804}, "sites": [["Na", "2a", 0.75, 0.25, 0], ["Re", "2c", 0.25, 0.25, 0.4062], ["F", "8i", 0.25, 0.0241, 0.6149], ["F", "8j", 0.0921, 0.0921, 0.1872]], "relaxed_in": "r²SCAN", "starting_structure": "a guess, made by putting other elements into another crystal's structure, and relaxing or resizing it with learned potentials"}, "ground_state": {"method": "r²SCAN", "program": "dft", "energy_above_hull_meV_per_atom": 4, "magnetic_order": "none"}, "notes_on_the_results": {"notes": ["Without the coupling, neither edge is a threefold level that lies clear of the other bands, so no split-off energy is given."]}, "run_times": {"this_property": ["r²SCAN+SOC single point with band energies (20 atoms, 48 k-points, with a search for the band edges over many further k-points): 19 s on 16 vCPUs (Intel Xeon)."]}}